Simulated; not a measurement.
{"formula": "BaCuF4", "space_group": "Cmc2_1", "property": "refractive index and optical absorption", "method": {"name": "r²SCAN by independent particles, moved to HSE06's gap, without excitons, local fields, phonons or spin–orbit coupling", "program": "dft", "known_error": "We have no test on magnets, and in our tests on 54 other crystals with direct gaps over 1.2 eV, it missed the refractive index measured below the gap by 3% on average."}, "notes": ["The onsets share the error of HSE06's gap. In our tests on 44 magnetic insulators of 3d metals, HSE06 missed the measured gap, mostly an edge of absorption, by 0.7 eV on average, and was usually too wide.", "The remaining notes are on the crystal's structure and ground state.", "r²SCAN can choose the wrong magnetic order, or give one to a crystal that really has none."], "caution": "Some of these results are doubtful; see the notes after them.", "values": {"refractive_index_at_long_wavelengths": 1.55, "electronic_permittivity": 2.4, "refractive_index_at_589_nm": 1.56, "refractive_index_at_589_nm_by_polarisation": {"along a": 1.52, "along b": 1.58, "along c": 1.59}, "birefringence_at_long_wavelengths": 0.064, "birefringence_at_589_nm": 0.071, "abbe_number": 57, "onset_of_direct_absorption_at_1_per_μm_eV": 4.52, "onset_above_band_gap_eV": 0.07, "onset_of_direct_absorption_at_10_per_μm_eV": 4.67, "direct_absorption_at_589_nm_per_μm": 0, "efficiency_of_an_ideal_solar_cell_0.5_μm_thick_by_direct_absorption_percent": 0.0}, "structure": {"cell": {"a": 4.537, "b": 13.866, "c": 5.481}, "sites": [["Ba", "4a", 0, 0.1339, 0], ["Cu", "4a", 0, 0.4059, 0.023], ["F", "4a", 0, 0.0715, 0.5188], ["F", "4a", 0, 0.3008, 0.2398], ["F", "4a", 0, 0.3243, 0.7488], ["F", "4a", 0, 0.4813, 0.3206]], "relaxed_in": "r²SCAN", "starting_structure": "a measured one from the Crystallography Open Database"}, "ground_state": {"method": "r²SCAN", "program": "dft", "energy_above_hull_meV_per_atom": 0, "magnetic_order": "antiferromagnetic"}, "notes_on_the_results": {"notes": ["Every transition is moved up by 3.24 eV, which makes the least direct gap 4.52 eV, as in HSE06. The band gap in HSE06 is 4.44 eV, and without phonons nothing is absorbed between the two.", "The transition across r²SCAN's least direct gap is weak: its Kane energy 2|p|²/m is 0.02 eV, as a mean over polarisations (0.00 along a, 0.03 along b and 0.02 along c). That is summed over the 2 transitions within about 0.03 eV of the lowest. No transition at that point up to 3.0 eV higher has a mean Kane energy of 1 eV.", "Up to 12 eV, the mean ε₂, smoothed, has 5 peaks, of which the lowest in energy and the most prominent are 0.46 at 4.7 eV, 2.3 at 6.0 eV, 0.31 at 6.6 eV and 1.4 at 9.2 eV.", "The shift exceeds the gap that it corrects, so the strength of the absorption near the edge is uncertain. Where that absorption is strong, the index is uncertain too, even at long wavelengths. In a magnet one shift for all transitions is crude, and those within an ion's own shell, which colour many such crystals, are missing.", "The remaining notes are on the crystal's structure and ground state.", "Learned potentials relaxed some other structures of this formula and put them higher, and DFT didn't calculate them, so one may still be lower.", "Without a U, the gap in r²SCAN of a compound with moments on an open d shell can be several times too narrow."]}, "run_times": {"this_property": ["HSE06 single point with band energies (24 atoms, 24 k-points, bands at 3 k-points, spin-polarised): 9.3 min on 16 vCPUs (AMD EPYC).", "r²SCAN single point with independent-particle optics, 2 runs (24 atoms, 120 k-points, spin-polarised): 36 s (1 k-point for the optics, 52 empty bands) and 49 min (94 empty bands) on 16 vCPUs (AMD EPYC).", "Together these used 16 vCPU-hours."]}}